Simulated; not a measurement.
{"formula": "Nd2Cu2O2SeS", "space_group": "P4mm", "property": "relaxed structure and formation energy", "method": {"name": "r²SCAN", "program": "our DFT code", "known_error": "On compounds of trivalent lanthanides with 4f in the core in our tests, it missed measured volumes by 1.5% and five formation enthalpies by 0.1 eV per atom on average. Its competing phases and elements may have used any of our builds. Put on one zero, their energies agreed within 0.13 meV per atom in nine of ten, but about one magnetic run in fifty ended in another state."}, "notes": ["A learned potential took the relaxation's first steps, and DFT finished it. No distortion of lower symmetry was looked for, except any that an order of spins or orbitals brings, so the crystal may be unstable against one.", "The hull is built from a list of measured and predicted phases of these elements, in the same method. Most of those were relaxed by a learned potential and then loosely by DFT, which in a few left the potential's cell as it was.", "A label such as Nd1 counts that element's sites, in the structure's order.", "Our list of phases has no other structure of this formula, so none was compared.", "Nd is calculated as trivalent, with its 4f electrons held in the core, so their moment and levels are left out. Its PAW file is pslibrary's, regenerated with an added f projector that was set by agreement with VASP.", "Holding 4f in the core leaves false steps in formation energy from one lanthanide to the next. In our tests against measurement, and relative to La₂O₃, the sesquioxides in plain r²SCAN are bound too weakly by 0.4 eV for each Pr, 0.25 for Nd and 0.1 for Sm, and too strongly by up to 0.1 for Tb to Er and 0.2 for Tm. Gd's and Lu's, with 4f in the valence, are 0.15 and 0.2 too weak on that scale. The steps are smaller in alloys. The energy above the hull mostly cancels these steps. A frozen 4f shell overstates the lanthanides' contraction. In our r²SCAN tests against measured cells, insulators' volumes were typically 2% too large with Pr or Nd and 1 to 2% too small with Dy to Tm, against 0.5% too large with Y, La or Lu.", "r²SCAN puts Cu's and Ag's filled d levels too high, so such a compound's gap is typically 0.6 to 1.1 eV too narrow, and can close."], "values": {"formation_energy_eV_per_atom": -2.161, "energy_above_hull_meV_per_atom": 9, "band_gap_eV": 1.97, "gap_is_direct": true, "least_direct_gap_eV": 1.97, "density_g_per_cm3": 6.85, "volume_Å3_per_atom": 16.94, "magnetic_order_without_4f_moments": "none", "dimensions_of_bonding": 3, "is_polar": true, "nearest_neighbours_Å": {"Nd–O": 2.32, "Cu–S": 2.37, "Cu–Se": 2.54}, "neighbours": {"Nd1": "4 O at 2.32 Å and 4 S at 3.23 Å", "Nd2": "4 O at 2.33 Å and 4 Se at 3.27 Å [NdO₄Se₄ square antiprism]", "Cu": "2 S at 2.37 Å, 2 Se at 2.54 Å and 4 Cu at 2.80 Å [CuS₂Se₂ tetrahedron, angles 103 to 113°]", "O": "4 Nd (2 at 2.32 and 2 at 2.33 Å)", "Se": "4 Cu at 2.54 Å and 4 Nd at 3.27 Å", "S": "4 Cu at 2.37 Å and 4 Nd at 3.23 Å"}, "shortest_distances_of_other_pairs_Å": {"Nd–Cu": 3.53, "Nd–Nd": 3.71}, "lowest_mixture_of_other_formulas": [{"formula": "Nd2O2S", "space_group": "P-3m1", "share_of_atoms": 0.625, "formation_energy_eV_per_atom": -3.376, "structure_is_from": "the Materials Project"}, {"formula": "Cu3Se2", "space_group": "P-42_1m", "share_of_atoms": 0.312, "formation_energy_eV_per_atom": -0.191, "structure_is_from": "the Materials Project"}, {"formula": "Cu", "share_of_atoms": 0.062}], "energy_above_that_mixture_meV_per_atom": 9}, "structure": {"cell": {"a": 3.962, "c": 8.631}, "sites": [["Nd", "1a", 0, 0, 0], ["Nd", "1b", 0.5, 0.5, 0.2822], ["Cu", "2c", 0.5, 0, 0.6614], ["O", "2c", 0.5, 0, 0.1408], ["Se", "1a", 0, 0, 0.4775], ["S", "1b", 0.5, 0.5, 0.8127]], "relaxed_in": "r²SCAN", "before_relaxation": {"source": "a calculated one from the Open Quantum Materials Database", "space_group": "P4mm", "cell": {"a": 3.974, "c": 8.604}, "sites": [["Nd", "1a", 0, 0, 0], ["Nd", "1b", 0.5, 0.5, 0.2833], ["Cu", "2c", 0.5, 0, 0.6584], ["O", "2c", 0.5, 0, 0.1411], ["Se", "1a", 0, 0, 0.4756], ["S", "1b", 0.5, 0.5, 0.8136]]}}, "notes_on_the_results": {"notes": ["Through its 4 O and 4 S, Nd1 shares faces with 4 Nd, edges with 4 Nd and 4 Cu, and corners with 4 Nd and 8 Cu. Through its 4 O and 4 Se, Nd2 shares faces with 4 Nd, edges with 4 Nd and 4 Cu, and corners with 4 Nd and 8 Cu. Through its 2 Se and 2 S, Cu shares edges with 4 Nd and 4 Cu, and corners with 8 Nd and 4 Cu (Cu–Se/S–Cu 103 to 113°).", "The formation energy is relative to double hcp Nd, fcc Cu, O₂ molecules, trigonal Se and orthorhombic S₈.", "No moments survive from a start with parallel spins.", "The band gap is direct, at Γ."]}, "run_times": {"relaxation_and_ground_state": ["The learned potential PET-OMat, first guess at the structure, which DFT may not use (8 atoms): 9 s on 4 vCPUs (AMD EPYC).", "Our DFT code, r²SCAN single point, 2 runs (8 atoms): 19 s (64 k-points, spin-polarised) and 21 s (294 k-points) on 4 vCPUs (Intel Xeon).", "Our DFT code, r²SCAN relaxation (8 atoms, 64 k-points, 6 steps): 18 s on 4 vCPUs (Intel Xeon).", "Our DFT code, r²SCAN single point with band energies, 2 runs (8 atoms, 64 k-points): 11 s (bands at 3 k-points) and 19 s (bands at 63 k-points) on 4 vCPUs (Intel Xeon).", "Together these used 6.5 vCPU-minutes."]}}